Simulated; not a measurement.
{"formula": "Li2VO2F", "space_group": "C2/m", "property": "magnetic ordering temperature, exchange couplings and magnons", "method": {"name": "r²SCAN linear response, with a classical Monte Carlo", "program": "The DFT code and UppASD 6.0.2", "known_error": "On insulators it came within a fifth of the measured ordering temperature for 10 of 16 in our first test, but within a quarter for only 3 of 11 in a second, where it gave 0.5 to 5 times the measured one."}, "notes": ["These values belong to the calculated collinear order, which may well not be the real one, and another order would have others.", "The spins are turned slightly, with all the electrons free to relax, and the energy is mapped on E = −Σ J e·e over pairs of unit vectors, so a positive J favours parallel spins.", "The magnons are from linear spin-wave theory without anisotropy.", "The response is on a k-mesh of 280 points, with 132 empty bands and a smearing of 0.05 eV.", "The response leaves out the U with which the crystal was relaxed.", "The Curie–Weiss temperature is much rougher than an ordering temperature, and can have the wrong sign where couplings compete.", "A coupling's neighbours are the number of such pairs that an atom of its first site has, on average.", "With the same couplings, quantum spins S would have mean-field and Curie–Weiss temperatures (S + 1)/S times as large as these classical ones.", "The remaining notes are on the crystal's structure and ground state.", "In our tests on oxides, the gap in r²SCAN with a U missed measured ones by 0.5 eV on average, and was about as often too wide as too narrow.", "r²SCAN+U can choose the wrong magnetic order, or give one to a crystal that really has none.", "With a U, an order of the d orbitals can distort a crystal far more than it really does."], "caution": "Some of these results are doubtful; see the notes after them.", "structure": {"cell": {"a": 5.044, "b": 2.892, "c": 7.137, "beta": 90.6}, "sites": [["Li", "4i", 0.3323, 0, 0.3408], ["V", "2a", 0, 0, 0], ["O", "4i", 0.3382, 0, 0.8419], ["F", "2c", 0, 0, 0.5]], "relaxed_in": "r²SCAN+U (U = 1 eV on V)", "starting_structure": "a calculated one from the Materials Project"}, "values": {"neel_temperature_K": 195, "mean_field_temperature_K": 471, "curie_weiss_temperature_K": -161, "model_keeps_the_order": true, "magnon_bandwidth_meV": 197, "fastest_magnon_speed_km_per_s": 34, "slowest_magnon_speed_km_per_s": 0.68, "mean_spins_with_what_they_induce_μB": {"V": 1.83}, "chief_couplings": [{"pair": "V–V", "distance_Å": 2.89, "neighbours": 2, "spins": "parallel", "J_meV": 24.8}, {"pair": "V–V", "distance_Å": 2.91, "neighbours": 4, "spins": "opposed", "J_meV": -19.4}, {"pair": "V–V", "distance_Å": 5.02, "neighbours": 4, "spins": "opposed", "J_meV": -0.8}, {"pair": "V–V", "distance_Å": 5.78, "neighbours": 2, "spins": "parallel", "J_meV": -4.6}, {"pair": "V–V", "distance_Å": 7.7, "neighbours": 4, "spins": "opposed", "J_meV": 0.12}, {"pair": "V–V", "distance_Å": 7.7, "neighbours": 4, "spins": "parallel", "J_meV": 0.0}]}, "ground_state": {"method": "r²SCAN+U", "program": "dft", "energy_above_hull_meV_per_atom": 4, "magnetic_order": "antiferromagnetic", "kind_of_order_is_decided_in_this_method": false}, "notes_on_the_results": {"notes": ["In this calculation it is an insulator.", "All of one atom's couplings add up to: V +122 meV. In such a sum each counts as positive where it favours this order. The model fades them out between 7 and 14 Å, and each sum is of the faded ones, though the chief couplings are given whole. In the model, parallel spins lie 82 meV per spin above this order, with the structure held.", "In the model this order is stable against every small turn, so no spiral, canting or other order lies lower.", "In one direction its order has next to no stiffness, since its layers or chains are hardly coupled or since couplings cancel, and a lone layer or chain of such spins never quite orders. So the Monte Carlo's figure is only an estimate: the temperature at which the order spreads across the finite sample that was simulated, or across one of its layers. Whether and where the real crystal orders would depend on its anisotropy and on quantum fluctuations, which are left out.", "The remaining notes are on the crystal's structure and ground state.", "The crystal's structure is within 0.1 Å of space group P-3m1.", "The crystal's relaxation began in space group P-3m1 with 6 atoms in the primitive cell, and didn't keep that symmetry.", "The magnetic order is undecided, since the states that were compared may fill their orbitals differently."]}, "run_times": {"this_property": ["r²SCAN single point (12 atoms, 144 k-points, spin-polarised, light settings): 26 s on 4 vCPUs (Intel Xeon).", "r²SCAN single point with exchange couplings (12 atoms, 280 k-points, spin-polarised): 2.1 min on 16 vCPUs (AMD EPYC).", "UppASD, classical Heisenberg Monte Carlo temperature scan with the model's ground state and spin waves (2 spins and 206 couplings per cell, supercells of some thousands of spins): 22 s on 16 vCPUs (Intel Xeon).", "Together these used 41 vCPU-minutes."]}}